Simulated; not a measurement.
{"formula": "TiIr5Al4", "space_group": "P4/mmm", "property": "relaxed structure and formation energy", "method": {"name": "r²SCAN", "program": "our DFT code", "known_error": "On alloys and other crystals with few anions or none in our tests, it missed measured formation enthalpies by 0.05 eV per atom and volumes by 1.5% on average. Its competing phases and elements may have used any of our builds. Put on one zero, their energies agreed within 0.13 meV per atom in nine of ten, but about one magnetic run in fifty ended in another state."}, "notes": ["A learned potential took the relaxation's first steps, and DFT finished it. No distortion of lower symmetry was looked for, except any that an order of spins or orbitals brings, so the crystal may be unstable against one.", "The values with spin–orbit coupling rest on a further run, with no atom moved. All the others leave it out. In our tests on six compounds, our DFT code and VASP differed by 0.01 eV per atom on average in the coupling's effect on the formation energy.", "The hull is built from a list of measured and predicted phases of these elements, in the same method. Most of those were relaxed by a learned potential and then loosely by DFT, which in a few left the potential's cell as it was.", "In our tests the cohesive energies of 22 transition metals missed by 0.4 eV per atom on average, and a compound carries its elements' errors in proportion.", "The states at the Fermi level are averaged over about 0.1 eV.", "A label such as Ir1 counts that element's sites, in the structure's order.", "The formation energy is relative to ω-Ti (lower in r²SCAN than its usual form), fcc Ir and fcc Al.", "Our list of phases has no other structure of this formula, so none was compared."], "values": {"formation_energy_eV_per_atom": -1.039, "energy_above_hull_meV_per_atom": 15, "cohesive_energy_eV_per_atom": 6.51, "band_gap_eV": 0.0, "states_at_fermi_level_per_eV_per_atom": 0.22, "unenhanced_sommerfeld_coefficient_mJ_per_K2_per_mol_of_atoms": 0.51, "density_g_per_cm3": 13.51, "volume_Å3_per_atom": 13.73, "magnetic_order": "none", "formation_energy_with_spin_orbit_eV_per_atom": -1.014, "band_gap_with_spin_orbit_eV": 0.0, "states_at_fermi_level_with_spin_orbit_per_eV_per_atom": 0.23, "dimensions_of_bonding": 3, "is_polar": false, "nearest_neighbours_Å": {"Ir–Al": 2.57, "Ti–Ir": 2.74}, "neighbours": {"Ti": "8 Ir at 2.74 Å and 4 Ti at 2.95 Å", "Ir1": "8 Al at 2.58 Å and 6 Ir (4 at 2.95 and 2 at 3.03 Å)", "Ir2": "4 Al at 2.58 Å, 4 Ti at 2.74 Å and 5 Ir (4 at 2.95 and 1 at 3.10 Å)", "Ir3": "8 Al (4 at 2.57 and 4 at 2.62 Å) and 6 Ir (4 at 2.95, 1 at 3.03 and 1 at 3.10 Å)", "Al1": "8 Ir (4 at 2.58 and 4 at 2.62 Å) and 4 Al at 2.95 Å", "Al2": "8 Ir (4 at 2.57 and 4 at 2.58 Å) and 4 Al at 2.95 Å"}, "shortest_distances_of_other_pairs_Å": {"Ti–Al": 3.3}, "lowest_mixture_of_other_formulas": [{"formula": "IrAl", "space_group": "Pm-3m", "share_of_atoms": 0.6, "formation_energy_eV_per_atom": -1.037, "structure_is_from": "the Materials Project"}, {"formula": "Ir2TiAl", "space_group": "I4/mmm", "share_of_atoms": 0.4, "formation_energy_eV_per_atom": -1.078, "structure_is_from": "OQMD"}], "energy_above_that_mixture_meV_per_atom": 15}, "structure": {"cell": {"a": 2.946, "c": 15.819}, "sites": [["Ti", "1a", 0, 0, 0], ["Ir", "1d", 0.5, 0.5, 0.5], ["Ir", "2h", 0.5, 0.5, 0.1123], ["Ir", "2h", 0.5, 0.5, 0.3086], ["Al", "2g", 0, 0, 0.2084], ["Al", "2g", 0, 0, 0.4033]], "relaxed_in": "r²SCAN", "before_relaxation": {"source": "a calculated one from the Open Quantum Materials Database", "space_group": "P4/mmm", "cell": {"a": 2.967, "c": 15.944}, "sites": [["Ti", "1a", 0, 0, 0], ["Ir", "1d", 0.5, 0.5, 0.5], ["Ir", "2h", 0.5, 0.5, 0.1111], ["Ir", "2h", 0.5, 0.5, 0.3081], ["Al", "2g", 0, 0, 0.2079], ["Al", "2g", 0, 0, 0.403]]}}, "notes_on_the_results": {"notes": ["The relaxed crystal is itself among the listed phases, one from OQMD.", "No lower state came from starting with parallel or opposed spins. The first, coarse run had moments, which died in the relaxation."]}, "run_times": {"relaxation_and_ground_state": ["The learned potential PET-MAD, first guess at the structure, which DFT may not use (10 atoms): 9 s on 4 vCPUs (AMD EPYC).", "Our DFT code, r²SCAN single point, 6 runs (10 atoms): from 10 s (64 k-points, spin-polarised) to 21 s (288 k-points, spin-polarised, light settings) on 4 vCPUs (AMD EPYC), summing to 93 s.", "Our DFT code, r²SCAN single point, 4 runs (20 atoms, 144 k-points, spin-polarised, light settings): 10 to 14 s each on 16 vCPUs (AMD EPYC), summing to 46 s.", "Our DFT code, r²SCAN relaxation, 2 runs (10 atoms, 324 k-points, spin-polarised, 5 steps): 12 to 14 s each on 16 vCPUs (AMD EPYC).", "Our DFT code, r²SCAN single point with band energies (10 atoms, 507 k-points, bands at 169 k-points): 8 s on 16 vCPUs (AMD EPYC).", "Our DFT code, r²SCAN single point with density of states (10 atoms, 162 k-points, 1,296-point k-mesh for the density of states): 20 s on 4 vCPUs (AMD EPYC).", "Our DFT code, r²SCAN+SOC single point with density of states (10 atoms, 162 k-points, 1,296-point k-mesh for the density of states): 16 s on 16 vCPUs (AMD EPYC).", "Together these used 34 vCPU-minutes."]}}